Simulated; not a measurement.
{"formula": "BiRhSe", "space_group": "P2_13", "property": "point defect", "of": {"defect": "Br on Se's site"}, "method": {"name": "r²SCAN supercell at one k-point, searched from several starting structures in PBEsol, corrected for its size, and set against HSE06's band edges", "program": "VASP 6.6.1, with our DFT code for the band edges and the permittivity, and pydefect 0.10.1 for the correction", "known_error": "Twenty donors' levels were 0.15 eV from measured ones on average, but the seven deeper than 0.1 eV were 0.4 off and the worst 1.4; formation energies were 0.5 eV off for Schottky and Frenkel pairs, nearly all in halides, and a like calculation of neutral oxygen vacancies was 0.8 eV off."}, "notes": ["Charges from +1 to −1 were calculated, in a supercell of 48 atoms whose images lie 11.0 Å apart. There, at one k-point, VASP relaxed eight defect structures with PBEsol, and then, with r²SCAN, the best at each charge that the defect held. A relaxation stops, often at its first step in the second functional, once it is predicted to gain under 4 meV more in the first or 8 meV in the second, and that gain is counted. One that runs out of steps may have up to 50 meV left. The size correction (after Kumagai and Oba) uses a static permittivity of 35.", "This method can miss carriers that trap themselves on low-spin Co in its oxides, so it may miss one on Rh here, and a shallow level may in truth be deep.", "Br₂ is taken as no richer than at 1000 K and 1 bar, and all else is at 0 K.", "A DX centre isn't ruled out, since the search has missed that deep state of charge −1 in other such donors. Only the nearest neighbours are listed, so longer bonds may be left out.", "The remaining notes are on the crystal's structure and ground state.", "The ground state's two gaps alone don't show whether spin–orbit coupling has inverted the bands.", "Without spin–orbit coupling, the gap in r²SCAN of a compound of Pb, Bi or Po can be far wider than the real one, as it is in PbTe and Bi₂Te₃.", "With spin–orbit coupling a gap in r²SCAN is usually too narrow, unless the bands are inverted, so it needn't be nearer the real one than the gap without."], "structure": {"cell": {"a": 6.34}, "sites": [["Bi", "4a", 0.3709, 0.3709, 0.3709], ["Rh", "4a", 0.0127, 0.0127, 0.0127], ["Se", "4a", 0.6219, 0.6219, 0.6219]], "relaxed_in": "r²SCAN", "starting_structure": "a calculated one from the Materials Project"}, "values": {"host_band_gap_eV": 0.7, "stable_charges": [1, 0], "further_charges_may_be_stable": true, "transition_levels": [{"charges": "+1/0", "above_valence_band_eV": 0.68, "below_conduction_band_eV": 0.02, "kind": "shallow donor"}], "formation_energy_with_fermi_level_at_valence_band_top_eV": {"+1": 0.25, "0": 0.93}, "formation_energy_with_fermi_level_in_mid_gap_eV": 0.6, "growth_for_these_energies": {"favours_the_defect": "most", "chemical_potentials_from_elements_at_0_K_eV": {"Br": -1.08, "Se": -1.05}, "in_equilibrium_with": ["Br₂ gas at 1000 K and 1 bar", "solid RhBi from the Materials Project"]}}, "ground_state": {"method": "r²SCAN", "program": "our DFT code", "energy_above_hull_meV_per_atom": 0, "magnetic_order": "none"}, "notes_on_the_results": {"notes": ["Aligned by the mean electrostatic potential, HSE06's valence-band top lies 0.23 eV below r²SCAN's, and its conduction-band bottom 0.03 eV above r²SCAN's, whose gap is 0.44 eV with the supercell's settings. These values leave out spin–orbit coupling, which narrows the ground state's gap by 0.11 eV. Unless it is said below, a deep level stays put while those edges move, so its depth changes by that edge's shift.", "The level (+1/0) is shallow: no deeper state of its electron was found by a search that began in PBEsol, and a hydrogen-like model with a calculated band mass of 2.1 free-electron masses binds it by roughly 0.023 eV.", "At a charge of +1, it has 3 Rh at 2.61 to 2.65 Å and 1 Bi at 2.90 Å, where Se had 3 Rh at 2.56 Å and 1 Bi at 2.76 Å."]}, "run_times": {"this_property": ["Our DFT code, HSE06 single point with band energies (12 atoms, 54 k-points, bands at 4 k-points): 3.2 min on 16 vCPUs (Intel Xeon).", "Our DFT code, HSE06 single point (12 atoms, 54 k-points): 29 s on 16 vCPUs (Intel Xeon).", "Our DFT code, r²SCAN single point with band energies (12 atoms, 5×5×5 k-mesh, bands at 4 k-points): 16 s on 4 vCPUs (Intel Xeon).", "Our DFT code, r²SCAN DFPT Γ-point phonons, permittivity and Born charges with their ground state (12 atoms, 250 k-points, 360-point k-mesh for the field's response in a reduced basis): 33 min on 16 vCPUs (Intel Xeon).", "pydefect, finite-size charge corrections, 7 runs: 2 to 3 s each on 4 vCPUs (AMD EPYC), summing to 15 s.", "Its runs, timed or not, include those on the perfect crystal, and any on an element, but not those behind its hull of competing phases."]}}